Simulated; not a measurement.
{"formula": "PtGe", "space_group": "C2/m", "property": "electric field gradients and quadrupole couplings", "method": {"name": "r²SCAN", "program": "dft", "known_error": "These runs use's own PAW data, which differ from the ground state's."}, "notes": ["The gradients are for atoms at rest. Vzz is the tensor's principal value of largest size. A coupling is the size of eQVzz/h, for the isotope's tabulated quadrupole moment Q (Stone, IAEA, INDC(NDS)-0833, 2021).", "Spin–orbit coupling is left out, which can move the gradients at and beside Pt. In our tests it moved some heavy elements' by next to nothing, and Bi's in Bi₂Se₃ by over half.", "We haven't compared a gradient at Pt with measurement, so the known error doesn't cover it."], "caution": "Some of these results are doubtful; see the notes after them.", "values": {"sites": {"Pt": {"Vzz_1e21_V_per_m2": 22.0, "asymmetry": 0.1, "Vzz_axis": "at 21° to its shortest bond (to Ge)"}, "Ge": {"Vzz_1e21_V_per_m2": 7.21, "asymmetry": 0.27, "isotope": "73Ge", "quadrupole_coupling_size_MHz": 34.1, "highest_NQR_line_MHz": 5.66}}}, "structure": {"cell": {"a": 5.793, "b": 4.768, "c": 5.025, "beta": 101.73}, "sites": [["Pt", "4i", 0.2333, 0, 0.1741], ["Ge", "4i", 0.325, 0, 0.6863]], "relaxed_in": "r²SCAN", "starting_structure": "a calculated one from the Alexandria database"}, "ground_state": {"method": "r²SCAN", "program": "dft", "energy_above_hull_meV_per_atom": 100, "magnetic_order": "none"}, "notes_on_the_results": {"notes": ["By Löwdin's projections in the DFT code, Pt's d orbitals hold 8.98 electrons, and dxy + dx²−y² − (dxz + dyz)/2 − dz² is −0.06, with z along the axis of Vzz. These counts move charge from anions to cations, so they compare only between sites with like neighbours, and to about 0.03 electron. A positive imbalance makes Vzz more positive, but uneven p orbitals, which aren't counted, often outweigh it.", "The gradient at Pt is what is left of large parts that cancel.", "At Ge, a coarser mesh of k-points may change the gradient by up to a quarter, or by 0.04 × 10²¹ V/m² where it is small.", "The remaining notes are on the crystal's structure and ground state.", "The crystal lies 100 meV per atom above another structure of this formula, a measured one (COD 2107071) in space group Pnma."]}, "run_times": {"this_property": ["r²SCAN single point with electric field gradients (4 atoms, 15,300 k-points): 76 s on 16 vCPUs (Intel Xeon).", "r²SCAN single point with electric field gradients on a coarser k-mesh as a check (4 atoms, 6,292 k-points): 1.7 min on 4 vCPUs (Intel Xeon).", "r²SCAN single point (4 atoms, 3,179 k-points): 15 s on 16 vCPUs (AMD EPYC).", "Together these used 31 vCPU-minutes."]}}